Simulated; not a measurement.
{"formula": "Ti3Bi", "space_group": "Cmcm", "property": "orbital make-up of the electronic states", "method": {"name": "r²SCAN, with Löwdin's projections of the states", "program": "our DFT code", "known_error": "In our tests on 61 crystals, our DFT code and VASP agreed within 0.05 eV on a centre and 1 point on a share nine times in ten, but another choice of orbitals often changes a share by 10 to 60% of itself, and typically moves a centre by 0.1 eV, or by 0.3 for an early metal's d and 0.7 for a metal's p."}, "notes": ["Our DFT code projects the states on free atoms' orbitals, made orthogonal by Löwdin's method, and our own script averages over energy, so counts and shares are approximate.", "A shell's centre is the mean energy of the middle 80% of its filled states, over all its element's atoms, and its marks are the means around their 10% and 90% points. Its count includes its share of the bonds, so a formally empty shell has one too.", "Energies are from the Fermi level, and states are counted down to −17 eV. A shell may have gaps between its marks, so its centre is a mean and needn't be a level. Weight in a distant band can pull a mark far out, and the centre too.", "Densities of states are of both spins, and are converged to about 5%, except beside narrow peaks and in dips. Those at the Fermi level are averaged over about 0.1 eV, so beside a steep edge they take in its tail.", "The rest of the states lies in shells that aren't named, such as most elements' outer s, or in no orbital, as between the atoms. Most metals' empty p shells aren't projected on, so their neighbours' counts and shares take in part of that weight.", "These states are calculated without spin–orbit coupling, which would split Bi 6p.", "The remaining notes are on the crystal's structure and ground state.", "A non-collinear magnetic order, of which none was calculated, may be lower.", "r²SCAN can give a metal moments that are too large, or that the real one lacks, and can choose the wrong order."], "values": {"filled_shells": {"Ti 3d": {"electrons_per_atom": 3.0, "centre_eV": -1.36, "lower_mark_eV": -3.7, "upper_mark_eV": -0.3}, "Bi 6s": {"electrons_per_atom": 1.6, "centre_eV": -12.15, "lower_mark_eV": -12.7, "upper_mark_eV": -10.2}, "Bi 6p": {"electrons_per_atom": 3.8, "centre_eV": -4.01, "lower_mark_eV": -5.6, "upper_mark_eV": -2.3}}, "states_at_the_fermi_level_per_eV_per_atom": 0.89, "mean_states_per_eV_per_atom_in_ranges_from_the_fermi_level": {"−1.5 to 0 eV": 1.1, "−0.3 to 0 eV": 0.83, "0 to 0.3 eV": 0.99, "0 to 1.5 eV": 1.02}, "shares_at_the_fermi_level_percent": {"Ti 3d": 89, "Bi 6p": 3, "the rest": 8}, "states_at_the_fermi_level_per_eV_per_atom_of_its_element": {"Ti 3d": 1.06, "Bi 6s": 0.009, "Bi 6p": 0.11}}, "structure": {"cell": {"a": 6.219, "b": 10.07, "c": 4.807}, "sites": [["Ti", "4c", 0, 0.1387, 0.25], ["Ti", "8g", 0.2445, 0.9113, 0.25], ["Bi", "4c", 0, 0.6635, 0.25]], "relaxed_in": "r²SCAN", "starting_structure": "a calculated one from the Materials Project"}, "ground_state": {"method": "r²SCAN", "program": "our DFT code", "energy_above_hull_meV_per_atom": 37, "magnetic_order": "antiferromagnetic"}, "notes_on_the_results": {"notes": ["Within 1.5 eV of the Fermi level the density of states, per eV and atom and averaged over about 0.1 eV, is highest (1.51) at −0.90 eV. Within 1.5 eV of the Fermi level it is lowest (0.63) at the lower end of that range.", "The remaining notes are on the crystal's structure and ground state.", "The crystal's relaxation began in space group P6_3/mmc with 8 atoms in the primitive cell, and didn't keep that symmetry.", "The crystal lies 37 meV per atom above another structure of this formula, one from our own calculations in space group C2/m."]}, "run_times": {"this_property": ["Our DFT code, r²SCAN single point with density of states (16 atoms, 192 k-points, 1,078-point k-mesh for the density of states, spin-polarised): 2.1 min on 16 vCPUs (AMD EPYC)."]}}